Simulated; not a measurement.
{"formula": "Rb2Si4O9", "space_group": "P6_3/m", "property": "spin–orbit splittings at the band edges", "method": {"name": "r²SCAN with spin–orbit coupling", "program": "dft", "known_error": "In our tests on 11 semiconductors with no atom heavier than tellurium, r²SCAN's split-off energies were typically 5% under the measured ones (in Carrier and Wei, arXiv:cond-mat/0403409), while its gaps are usually too narrow, and its spin splittings have had only one test against measurement (Sakano et al., arXiv:1205.3005)."}, "notes": ["The bands, and so the gap, were made self-consistent with spin–orbit coupling, with no atom moved.", "The crystal has an inversion, which with time reversal keeps every level twofold, so no band's spins are split.", "The remaining notes are on the crystal's structure and ground state.", "The gap in r²SCAN is typically 20 to 30% too narrow, by our tests."], "caution": "The crystal's structure or ground state is in some doubt; see the notes after the results.", "values": {"r²SCAN_gap_without_the_coupling_eV": 5.6, "r²SCAN_gap_with_the_coupling_eV": 5.6, "valence_top_at": "M", "conduction_bottom_at": "Γ", "valence_spin_splitting_meV": 0, "valence_spin_splitting_coefficient_α_eV_Å": 0, "conduction_spin_splitting_meV": 0, "conduction_spin_splitting_coefficient_α_eV_Å": 0}, "structure": {"cell": {"a": 6.741, "c": 9.555}, "sites": [["Rb", "4f", "1/3", "2/3", 0.0591], ["Si", "2b", 0, 0, 0], ["Si", "6h", 0.3671, 0.1406, 0.25], ["O", "6h", 0.5009, 0.4232, 0.25], ["O", "12i", 0.0376, 0.8038, 0.6065]], "relaxed_in": "r²SCAN", "starting_structure": "a calculated one from the Materials Cloud three-dimensional crystals database, as copied in the data set Massive Atomic Diversity"}, "ground_state": {"method": "r²SCAN", "program": "dft", "energy_above_hull_meV_per_atom": 6, "magnetic_order": "none"}, "notes_on_the_results": {"notes": ["Without the coupling, neither edge is a threefold level that lies clear of the other bands, so no split-off energy is given.", "The remaining notes are on the crystal's structure and ground state.", "The crystal lies 6 meV per atom above another structure of this formula, one built by analogy with a form of K₂Si₄O₉, in space group P-1."]}, "run_times": {"this_property": ["r²SCAN+SOC single point with band energies (30 atoms, 48 k-points, with a search for the band edges over many further k-points): 20 s on 16 vCPUs (AMD EPYC)."]}}